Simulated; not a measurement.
{"fragment": "SiH3CH2CHCH2", "formula": "SiC3H8", "face": "CoSi(100)", "about": "Part of a network of reactions for the thermal atomic layer deposition of CoSi on itself. The slab was cut from the crystal at rev-vdW-DF2's lattice (a = 4.419 Å), and is 7.5 Å thick, with its lowest 50% of atoms held and Co and Si outermost. In rev-vdW-DF2 it had the lowest surface energy, by only 1 to 3%, of 29 endings of 6 low-index faces that aren't polar, each in its smallest cell, at chemical potentials midway between those of the film's equilibria with its two neighbouring solids. In rev-vdW-DF2's tests of this slab with Cl, CO and an adatom, a finer k-mesh than the energies' moved an energy of adsorption by up to 0.008 eV (0.5%), a wider cell (where the site was the same) by 0.005 eV (0.3%), and more held layers by 0.01 eV (0.7%), where the percentages are of those energies' mean size. The clean slab has no moment in rev-vdW-DF2, but r²SCAN+rVV10 has a magnetic state that is 20 meV an atom lower, which isn't used.", "method": "Plane-wave PAW DFT. rev-vdW-DF2 made the structures and vibrations, from starts that learned potentials proposed, and r²SCAN+rVV10, optB88-vdW and RPBE are single points on those structures. optB88-vdW is close kin to rev-vdW-DF2, so their agreement shows little, and RPBE has no dispersion, so it binds large fragments too weakly. A star marks what is adsorbed. Each fragment is alone in its cell on a clean face, where a film that grows is crowded and rough. Energies are electronic, with no zero-point energy unless they say so. The slab is Co48Si48, with its lowest 48 atoms held, in a cell of 1.17 nm² by 25 Å, with a dipole correction. Its k-mesh is 2×2 shifted for structures and 3×3 for energies, which are extrapolated from a Gaussian smearing of 0.2 eV. Each energy had a search for lower electronic states. rev-vdW-DF2's also tested for a magnet, and the other methods have spin only where it found one. Free molecules and solids were relaxed in rev-vdW-DF2 too, in cells and meshes of their own, and each method has one cutoff for them and the slab. Atoms count as bonded within 1.22 times the sum of their covalent radii plus 0.1 Å, and hollows of different stacking aren't told apart. Wavenumbers are with the slab held still, so by the reduced mass the stretch of a bond to one of its atoms is too low, by up to about half where that atom is much the lighter.", "search": "The learned potential PET-MAD relaxed 112 starts, which were made by bringing the free molecule down onto the face, and as that could put its centre on the slab, 48 more that were docked. It then tried 64 changes to the lowest. Another learned potential relaxed 144 more starts. DFT relaxed 5 of the proposed structures.", "known_errors": ["Against 9 binding energies of H, O and small molecules on Ru, Rh and Ir, derived from measurements, the mean absolute error was 0.33 eV (29% of the mean size) in rev-vdW-DF2, 0.49 (43%) in r²SCAN+rVV10, 0.33 (29%) in optB88-vdW and 0.29 (25%) in RPBE. In rev-vdW-DF2, all of them were too strong. RPBE's error is mostly that of NH₃ and two alkanes, which it binds too weakly or not at all. In rev-vdW-DF2, 7 differences between them of over 0.2 eV (0.61 on average) were 25% off, and 100% had the right sign. So rev-vdW-DF2 missed our pass mark (0.2 eV and 25%, with differences under 50% off and 85% right in sign). Trends between faces are barely tested. No measured case had a halogen, a precursor or a large ligand, or was on Mo or a compound.", "A random 75 early fragments were searched again, about three times as hard and from another seed. In rev-vdW-DF2 that found a state over 0.1 eV lower (3% of a mean formation energy) in 6 of them, by at most 0.8 eV. The larger ones among them had had about 50 to 65 starts on PET-MAD, where later ones have 112."], "first_starts_that_became_something_else_on_PET-MAD": {"SiH2CH2CHCH2* + H*": 34}, "adsorption_energy_eV": {"reaction": "SiH3CH2CHCH2(g) → SiH3CH2CHCH2*", "rev-vdW-DF2": -2.22, "r²SCAN+rVV10": -2.53, "optB88-vdW": -2.09, "RPBE": -1.02, "range": "1.51 eV, 77% of their mean size (0.44 eV without RPBE)", "signs": "agree"}, "formation_energy_eV": {"reaction": "3 CH4(g) + SiH4(g) → SiH3CH2CHCH2* + 4 H2(g)", "rev-vdW-DF2": 0.82, "r²SCAN+rVV10": 0.88, "optB88-vdW": 0.92, "RPBE": 2.35, "range": "1.53 eV, 123% of their mean size (0.10 eV without RPBE)", "signs": "agree"}, "desorption": {"about": "Whole, by detailed balance with an ideal gas, assuming that every collision sticks with no barrier, on 15 sites a nm². It may react sooner. The adsorbate's atoms vibrate harmonically on a rigid slab, with imaginary modes and those under 50 cm⁻¹ raised to that, which understates the entropy of what is loosely bound.", "°C": [200, 300, 400], "rev-vdW-DF2_zero_point_change_on_adsorbing_eV": 0.02, "free_energy_of_adsorption_at_10_Pa_eV": {"rev-vdW-DF2": [-0.79, -0.5, -0.21], "r²SCAN+rVV10": [-1.1, -0.8, -0.51], "optB88-vdW": [-0.66, -0.37, -0.07], "RPBE": [0.41, 0.7, 0.99]}, "log10_rate_constant_per_s": {"rev-vdW-DF2": [-4.5, -0.5, 2.3], "r²SCAN+rVV10": [-7.7, -3.1, 0.1], "optB88-vdW": [-3.0, 0.7, 3.3], "RPBE": [8.3, 10.1, 11.3], "range": [16.0, 13.2, 11.2], "range_without_RPBE": [4.7, 3.8, 3.2]}}, "in_rev-vdW-DF2": {"bonded": "C to 1 Co (×2); Si to 1 Co and 1 Si; H to 1 Co", "bonds_to_the_slab_Å": {"C1–Co(s)": [2.11], "C4–Co(s)": [2.06], "Si9–Co(s)": [2.35], "Si9–Si(s)": [2.79], "H10–Co(s)": [1.5]}, "own_bonds_Å": {"C1–C4": 1.42, "C4–C6": 1.51, "C6–Si9": 1.94, "Si9–H10": 1.84, "Si9–H11": 1.5, "Si9–H12": 1.5}, "bader_charge_e": -0.21, "bader_charges_e": {"C1": -0.19, "C4": -0.1, "C6": -0.62, "Si9": 2.17}, "work_function_eV": {"clean": 4.79, "with_it": 4.51}, "d_band_centre_of_the_bonded_atoms_when_clean_eV": -1.05, "largest_move_of_a_slab_atom_Å": 0.19, "wavenumbers_cm-1": "51 91 118 167 228 269 290 341 367 441 470 612 658 761 780 824 871 877 879 929 958 1046 1120 1166 1195 1347 1386 1438 1926 2087 2100 2873 2941 2992 2999 3080", "poses_and_their_eV_above_it_on_the_structures_mesh": [["C to 1 Co (×2); Si to 1 Co; H to 1 Co", -0.02], ["C to 1 Co (×2); Si to 1 Co and 1 Si; H to 1 Co", 0.0], ["C to 1 Co (×2); Si to 1 Co and 1 Si; H to 1 Co", 0.09]], "structure_Å": "C1 0.00 0.00 2.05; H2 -0.61 -0.85 2.39; H3 1.07 -0.09 2.27; C4 -0.59 1.29 2.09; H5 0.10 2.14 2.20; C6 -1.95 1.53 2.69; H7 -1.84 1.62 3.79; H8 -2.62 0.66 2.52; Si9 -2.84 3.20 2.27; H10 -3.78 4.50 1.38; H11 -1.85 4.21 2.80; H12 -4.01 3.14 3.21; Co(s) -0.39 0.73 0.12; Si(s) -2.50 1.73 -0.07; Co(s) -3.45 3.82 0.09"}, "doubts": ["Some of these results are doubtful; see the notes after them."], "notes_on_the_results": {"doubts": ["In DFT 2 of its 5 starts didn't stay whole, and the lowest of those became SiH2CH2CHCH2* + H*, so this minimum may be a high and short-lived one, whose energy is no guide to how strongly the face binds it."]}, "run_times": ["a search for a fragment's poses with the learned potential PET-MAD (108 atoms): 1,197 s on 16 vCPUs (AMD EPYC).", "relaxations with a learned potential, and not DFT (108 atoms): 30 s on one shared H100.", "rev-vdW-DF2 relaxation of a slab, 6 runs (96 to 108 atoms): 26 to 379 s each on 16 vCPUs (AMD EPYC).", "rev-vdW-DF2 single point on a slab, with a search for lower electronic states, 4 runs (96 to 108 atoms): 18 to 693 s each on 16 vCPUs (AMD EPYC).", "r²SCAN+rVV10 single point on a slab, with a search for lower electronic states, 2 runs (96 to 108 atoms): 173 to 236 s each on 16 vCPUs (AMD EPYC).", "optB88-vdW single point on a slab, with a search for lower electronic states, 2 runs (96 to 108 atoms): 42 to 73 s each on 16 vCPUs (AMD EPYC).", "RPBE single point on a slab, with a search for lower electronic states, 2 runs (96 to 108 atoms): 36 to 63 s each on 16 vCPUs (AMD EPYC).", "rev-vdW-DF2 force constants of an adsorbate by finite differences in the DFT code, 2 runs (108 atoms): 824 to 926 s each on 16 vCPUs (AMD EPYC)."]}